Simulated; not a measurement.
{"material": "amorphous SiO₂/largely crystalline HfO₂ with an oxide layer of 75% Mo and 25% Dy", "family": "dipole layers between amorphous silica and largely crystalline hafnia", "design": {"dopant": "Mo", "codopant": "Dy", "share": 25}, "added_cations_1e14_per_cm2": {"Dy": 1.81, "Mo": 5.44}, "method": "Learned potentials made this structure. NEP89 quenched the two films, and PET-MAD relaxed them, and then, with every mass set to 25 u, melted the middle of the stack at 5000 K, held it at 3200 K for 4.5 ps, cooled it to 1400 K in 9 ps and then to 100 K, and relaxed it. r²SCAN in our DFT code at 500 eV (PAW, Γ point, dipole correction) then relaxed it for up to 12 steps, towards 0.12 eV/Å. Atoms tagged 0 stayed where the potentials put them, and those tagged 2 moved as one body. The undoped stacks' and crystalline oxides' values were calculated beforehand in our DFT code, with the same PAW files. A threshold shift is the vacuum step of a blank, which is the same stack with a layer of HfO₂, less this stack's. The learned potential is poor for open 4f shells, so it melted Y in place of Dy, and only the DFT relaxation tells the two apart. There Dy is trivalent, with its 4f electrons held in the core, so their levels are left out of the gap.", "check_against_measurements": "This method missed its check: for six elements, differences between mean shifts were 0.32 V off, where 0.25 was allowed and predicting no change gives 0.44. That supports a large change's direction, and not its size. The other quantities are unchecked. Measured with Dy alone, in other stacks: about −0.25 V from a 1 nm cap, of which an unknown share reached the interface (Van Elshocht et al., Journal of Vacuum Science and Technology B 27, 209, 2009). No measured shift was compared for Mo.", "limits": "There is no silicon channel, gate metal or fixed charge, and the layer was put at the interface by hand. The potentials have no explicit long-range electrostatics. PET-MAD's energies favour large dipoles more than r²SCAN's do, so it probably exaggerates differences between layers. The slab's free faces can set its gap. The melt's height is fixed by an assumed volume for each oxide, which the added thickness mostly repeats.", "note": "This is one small glass. Its step scatters from glass to glass by 0.6 to 1.2 V, depending on the layer, so only the mean of many is a prediction. A state's shares are as our DFT code divides it among the atoms, and another division would give other shares.", "caution": "Some of these results are doubtful; see the notes after them.", "zero_of_the_shifts": "The blank only adds HfO₂ to HfO₂, which should shift nothing, yet its vacuum step lies 0.26 ± 0.05 V from that of the stack with no layer, for an unknown cause. So the zero of these shifts is unsure by about that much, and those from the blank were mostly more negative than the measured ones. This layer's mean shift is negative from the blank and positive from the stack with no layer, so the calculation doesn't show which way it moves a threshold.", "threshold_shift_of_all_cells_V": {"mean": -0.153, "standard_error": 0.077, "cells": 123, "mean_from_the_stack_with_no_layer": 0.105}, "r2SCAN": {"vacuum_step_hafnia_less_silica_eV": -1.273, "slab_gap_eV": 2.875, "highest_filled_state_shares": {"O": 0.95, "Si": 0.0, "Hf": 0.05, "Dy": 0.0, "Mo": 0.0}, "lowest_empty_state_shares": {"O": 0.39, "Si": 0.0, "Hf": 0.02, "Dy": 0.01, "Mo": 0.58}, "threshold_shift_V": -0.417, "largest_force_left_eV_per_angstrom": 0.086, "dopants": {"Dy": {"effective_coordination_number": 5.35, "oxygen_bond_angstrom": 2.266, "share_of_its_oxygens_on_Si": 0.25, "share_of_its_oxygens_on_Hf": 0.67}, "Mo": {"effective_coordination_number": 4.06, "oxygen_bond_angstrom": 1.797, "share_of_its_oxygens_on_Si": 0.04, "share_of_its_oxygens_on_Hf": 0.64}}, "Si_O_Si_bridges": 46, "oxygens_on_one_Si": 4, "O_O_bonds": 0}, "structure_from_the_learned_potentials": {"cell_angstrom": [10.5, 10.5, 30.0], "elements": "O O O O O O O O O Si O O Si Si O Si Si Si O O O O O O O Si O O O O O Si O O O O O O O O O O Si Si Si O Si O O O Si O O O Si Si O O Si Si Si O Si O Si Si O O Si O Si Si O Hf O O O O O O O Hf Hf O O O Hf Hf O Hf O O O Hf Hf O Hf O O O Hf O O O O O O Hf O O O O Hf O O Hf O Hf Hf O O O O Hf O Hf O O O O O Hf O Hf Hf O Hf Hf O Hf O Hf O O O O O O Dy O Mo O O O O O O Mo O O Mo Mo O O O Dy Mo O O O Mo O O", "tags": "10010001001010111010110111011000110111100011001000000010111011111011000022212112122111212112221111111212121121222111112212211211122222122122212211111111111111111111111111111", "positions_angstrom": [[2.373, 2.228, 10.182], [7.977, 2.748, 6.671], [0.426, 9.484, 7.254], [5.188, 7.017, 12.861], [2.584, 2.646, 5.544], [4.185, 0.449, 6.005], [9.515, 9.741, 5.067], [1.627, 5.855, 9.683], [2.039, 4.202, 7.57], [7.746, 1.691, 7.867], [0.936, 9.456, 11.678], [6.371, 1.012, 7.41], [3.115, 1.283, 9.086], [0.568, 9.525, 5.627], [5.694, 4.472, 12.774], [5.26, 5.029, 9.482], [1.32, 5.734, 11.281], [9.56, 9.828, 8.041], [6.121, 0.05, 10.007], [1.297, 8.131, 5.13], [8.507, 6.237, 9.876], [4.64, 1.929, 9.024], [8.597, 4.931, 5.43], [9.244, 8.043, 11.675], [7.391, 2.26, 9.312], [3.11, 3.304, 11.165], [0.085, 3.268, 6.042], [4.481, 3.666, 19.811], [5.834, 6.032, 10.59], [8.351, 9.051, 7.286], [9.152, 0.88, 7.871], [5.559, 10.349, 6.663], [3.801, 2.59, 12.446], [1.87, 7.014, 12.101], [2.138, 6.81, 7.306], [3.428, 10.272, 9.598], [9.803, 9.419, 9.559], [6.152, 2.169, 11.408], [7.714, 6.071, 12.389], [9.245, 4.48, 8.014], [2.243, 1.184, 7.696], [7.773, 6.522, 7.381], [8.931, 6.49, 11.41], [4.878, 8.542, 12.402], [9.147, 3.828, 6.505], [1.614, 5.299, 5.247], [5.381, 2.908, 12.64], [8.038, 7.598, 5.044], [1.598, 0.23, 5.294], [6.657, 4.666, 8.641], [1.607, 3.85, 6.052], [4.051, 5.562, 8.564], [10.165, 6.702, 6.41], [6.602, 9.758, 5.523], [6.012, 1.655, 9.893], [1.216, 6.734, 5.97], [3.375, 9.026, 12.756], [10.254, 5.587, 11.631], [4.909, 9.574, 9.512], [2.69, 1.112, 6.127], [6.116, 5.898, 12.178], [2.074, 4.383, 11.727], [9.874, 9.468, 11.178], [4.957, 8.519, 10.74], [1.843, 8.54, 12.657], [8.066, 5.465, 8.561], [4.395, 3.979, 10.404], [9.053, 0.192, 11.761], [8.619, 6.443, 6.008], [5.19, 9.317, 7.895], [2.451, 5.576, 8.318], [8.099, 9.102, 5.674], [5.515, 3.929, 23.138], [4.046, 7.43, 24.526], [2.75, 2.183, 24.901], [2.889, 5.686, 16.787], [5.192, 9.18, 24.951], [6.918, 5.67, 21.29], [9.419, 9.176, 20.699], [8.045, 3.931, 22.948], [2.489, 8.556, 17.117], [6.632, 5.68, 23.429], [1.381, 2.183, 23.426], [1.572, 9.132, 21.284], [6.946, 4.013, 19.312], [4.477, 7.725, 15.61], [1.382, 9.182, 23.424], [6.018, 9.285, 15.775], [10.443, 2.18, 24.952], [2.744, 0.281, 20.776], [8.4, 5.716, 17.27], [2.751, 9.184, 24.898], [2.749, 5.686, 24.9], [4.045, 0.43, 24.528], [8.308, 3.825, 20.834], [2.067, 2.177, 21.188], [2.809, 4.049, 20.792], [1.54, 4.126, 14.792], [4.703, 0.361, 15.712], [4.079, 5.779, 21.084], [5.642, 9.224, 19.607], [2.795, 7.432, 22.941], [5.037, 9.117, 17.636], [5.19, 5.679, 24.951], [10.386, 8.824, 17.044], [8.0, 5.682, 24.905], [6.827, 2.203, 21.242], [5.879, 2.237, 19.231], [0.265, 3.932, 23.139], [4.107, 9.072, 20.888], [0.266, 7.432, 23.138], [10.444, 9.181, 24.951], [9.296, 7.431, 24.531], [8.944, 9.27, 14.404], [9.368, 2.156, 20.885], [5.583, 5.585, 19.695], [9.916, 6.797, 15.103], [0.255, 9.031, 19.112], [4.044, 3.929, 24.529], [8.046, 0.431, 22.947], [9.49, 5.66, 21.277], [8.002, 2.183, 24.906], [8.047, 7.43, 22.947], [5.937, 2.168, 15.828], [1.522, 5.728, 21.35], [6.633, 2.182, 23.431], [4.84, 2.254, 17.521], [6.804, 4.113, 15.582], [6.665, 7.444, 19.491], [2.795, 0.432, 22.942], [5.517, 0.432, 23.139], [9.298, 0.43, 24.53], [0.267, 0.431, 23.135], [1.381, 5.683, 23.425], [2.876, 7.429, 20.801], [5.192, 2.18, 24.956], [6.633, 9.181, 23.428], [8.344, 0.476, 20.817], [5.519, 7.43, 23.138], [9.295, 3.931, 24.533], [8.001, 9.184, 24.904], [8.184, 7.458, 20.838], [2.793, 3.932, 22.945], [10.443, 5.682, 24.954], [6.94, 9.179, 21.323], [1.772, 10.392, 19.025], [1.646, 4.641, 19.234], [4.18, 3.42, 15.217], [7.52, 0.38, 13.194], [7.199, 0.539, 15.397], [3.69, 7.335, 17.136], [4.073, 7.164, 19.022], [5.559, 5.81, 17.547], [6.87, 0.362, 19.378], [5.916, 9.431, 13.305], [4.318, 0.728, 19.556], [7.392, 2.026, 17.469], [8.464, 0.529, 17.248], [7.635, 9.401, 17.13], [6.938, 7.263, 15.455], [6.98, 5.728, 16.378], [0.172, 5.68, 19.8], [2.162, 2.495, 16.943], [1.258, 8.687, 14.195], [6.118, 2.094, 13.792], [3.351, 0.571, 17.427], [2.68, 3.906, 16.005], [9.428, 0.293, 18.802], [1.414, 7.308, 19.358], [9.667, 4.372, 19.195], [10.226, 8.439, 15.251], [9.711, 0.869, 16.156], [9.543, 7.112, 19.242]]}, "structure_after_r2SCAN": {"cell_angstrom": [10.5, 10.5, 30.0], "elements": "O O O O O O O O O Si O O Si Si O Si Si Si O O O O O O O Si O O O O O Si O O O O O O O O O O Si Si Si O Si O O O Si O O O Si Si O O Si Si Si O Si O Si Si O O Si O Si Si O Hf O O O O O O O Hf Hf O O O Hf Hf O Hf O O O Hf Hf O Hf O O O Hf O O O O O O Hf O O O O Hf O O Hf O Hf Hf O O O O Hf O Hf O O O O O Hf O Hf Hf O Hf Hf O Hf O Hf O O O O O O Dy O Mo O O O O O O Mo O O Mo Mo O O O Dy Mo O O O Mo O O", "tags": "10010001001010111010110111011000110111100011001000000010111011111011000022212112122111212112221111111212121121222111112212211211122222122122212211111111111111111111111111111", "positions_angstrom": [[2.355, 2.178, 10.173], [7.977, 2.748, 6.671], [0.426, 9.484, 7.254], [5.11, 6.911, 12.86], [2.584, 2.646, 5.544], [4.185, 0.449, 6.005], [9.515, 9.741, 5.067], [1.612, 5.818, 9.68], [2.039, 4.202, 7.57], [7.746, 1.691, 7.867], [0.912, 9.399, 11.676], [6.371, 1.012, 7.41], [3.11, 1.24, 9.088], [0.568, 9.525, 5.627], [5.693, 4.379, 12.805], [5.249, 4.994, 9.478], [1.277, 5.655, 11.268], [9.56, 9.828, 8.041], [6.108, -0.015, 10.036], [1.297, 8.131, 5.13], [8.48, 6.248, 9.873], [4.641, 1.859, 9.04], [8.597, 4.931, 5.43], [9.262, 7.964, 11.687], [7.38, 2.222, 9.325], [3.095, 3.252, 11.149], [0.085, 3.268, 6.042], [4.249, 3.474, 19.841], [5.81, 5.964, 10.617], [8.351, 9.051, 7.286], [9.152, 0.88, 7.871], [5.559, 10.349, 6.663], [3.78, 2.528, 12.425], [1.796, 6.929, 12.107], [2.138, 6.81, 7.306], [3.404, 10.223, 9.591], [9.765, 9.415, 9.568], [6.141, 2.116, 11.422], [7.683, 6.021, 12.395], [9.245, 4.48, 8.014], [2.243, 1.184, 7.696], [7.773, 6.522, 7.381], [8.906, 6.427, 11.414], [4.789, 8.436, 12.404], [9.147, 3.828, 6.505], [1.614, 5.299, 5.247], [5.356, 2.818, 12.66], [8.038, 7.598, 5.044], [1.598, 0.23, 5.294], [6.657, 4.666, 8.641], [1.607, 3.85, 6.052], [4.051, 5.562, 8.564], [10.165, 6.702, 6.41], [6.602, 9.758, 5.523], [6.013, 1.591, 9.912], [1.216, 6.734, 5.97], [3.292, 8.913, 12.798], [10.206, 5.478, 11.597], [4.886, 9.53, 9.518], [2.69, 1.112, 6.127], [6.085, 5.815, 12.201], [2.052, 4.32, 11.718], [9.844, 9.412, 11.192], [4.889, 8.459, 10.744], [1.754, 8.446, 12.675], [8.066, 5.465, 8.561], [4.367, 3.932, 10.371], [9.007, 0.089, 11.842], [8.619, 6.443, 6.008], [5.19, 9.317, 7.895], [2.451, 5.576, 8.318], [8.099, 9.102, 5.674], [5.278, 3.734, 23.178], [3.809, 7.234, 24.565], [2.513, 1.987, 24.94], [2.72, 5.534, 16.818], [4.955, 8.984, 24.991], [6.682, 5.472, 21.326], [9.182, 8.988, 20.758], [7.808, 3.736, 22.988], [2.27, 8.388, 17.105], [6.395, 5.484, 23.469], [1.144, 1.987, 23.466], [1.33, 8.939, 21.312], [6.722, 3.827, 19.352], [4.308, 7.566, 15.653], [1.146, 8.986, 23.463], [5.825, 9.114, 15.812], [10.207, 1.984, 24.992], [2.51, 0.088, 20.803], [8.258, 5.552, 17.271], [2.514, 8.989, 24.938], [2.512, 5.49, 24.939], [3.809, 0.234, 24.568], [8.086, 3.644, 20.877], [1.844, 1.984, 21.224], [2.579, 3.855, 20.818], [1.389, 3.973, 14.813], [4.536, 0.196, 15.747], [3.836, 5.588, 21.107], [5.401, 9.029, 19.66], [2.559, 7.236, 22.981], [4.806, 8.945, 17.675], [4.954, 5.483, 24.991], [10.18, 8.632, 17.072], [7.763, 5.487, 24.945], [6.59, 2.007, 21.276], [5.663, 2.049, 19.269], [0.028, 3.737, 23.179], [3.863, 8.89, 20.938], [0.03, 7.236, 23.178], [10.207, 8.986, 24.991], [9.06, 7.236, 24.571], [8.766, 9.091, 14.456], [9.124, 1.964, 20.945], [5.355, 5.397, 19.736], [9.759, 6.621, 15.125], [0.024, 8.839, 19.159], [3.808, 3.733, 24.569], [7.809, 0.236, 22.986], [9.264, 5.475, 21.332], [7.765, 1.988, 24.946], [7.81, 7.235, 22.987], [5.763, 1.998, 15.863], [1.273, 5.531, 21.385], [6.396, 1.986, 23.471], [4.648, 2.075, 17.551], [6.637, 3.937, 15.654], [6.442, 7.259, 19.547], [2.558, 0.236, 22.982], [5.281, 0.236, 23.179], [9.061, 0.234, 24.569], [0.03, 0.236, 23.175], [1.144, 5.487, 23.465], [2.636, 7.24, 20.831], [4.955, 1.985, 24.995], [6.397, 8.985, 23.468], [8.104, 0.28, 20.855], [5.283, 7.235, 23.178], [9.059, 3.735, 24.572], [7.764, 8.988, 24.944], [7.964, 7.268, 20.882], [2.556, 3.736, 22.984], [10.206, 5.486, 24.993], [6.696, 8.995, 21.363], [1.564, 10.188, 19.05], [1.439, 4.475, 19.269], [4.025, 3.271, 15.242], [7.452, 0.23, 13.266], [7.027, 0.371, 15.453], [3.491, 7.194, 17.176], [3.864, 7.024, 19.067], [5.392, 5.656, 17.597], [6.639, 0.158, 19.403], [5.823, 9.316, 13.313], [4.09, 0.553, 19.6], [7.203, 1.836, 17.521], [8.256, 0.331, 17.289], [7.413, 9.207, 17.166], [6.766, 7.071, 15.471], [6.809, 5.56, 16.425], [-0.055, 5.489, 19.839], [2.008, 2.328, 16.951], [1.09, 8.534, 14.186], [6.022, 1.958, 13.822], [3.164, 0.402, 17.469], [2.522, 3.751, 16.03], [9.204, 0.096, 18.859], [1.192, 7.119, 19.378], [9.442, 4.171, 19.252], [10.072, 8.261, 15.27], [9.506, 0.674, 16.202], [9.31, 6.938, 19.292]]}, "notes_on_the_results": {"known_limit": "Where our DFT code holds a lanthanide's 4f shell in the core, it uses pslibrary's PAW files with an added f projector. That projector was set by agreement with VASP, so a repeat in VASP isn't wholly independent. "}, "run_times": ["melt and quench of 2 cells with the learned potential PET-MAD, 64 runs (173 atoms): 3,286 to 8,444 s each on 4 vCPUs (AMD EPYC, Intel Xeon).", "r²SCAN relaxation in our DFT code, 126 runs (173 atoms): 131 to 970 s each on 16 vCPUs (AMD EPYC, Intel Xeon).", "HSE06 single point in our DFT code, 4 runs (173 atoms): 811 to 1,374 s each on 16 vCPUs (AMD EPYC, Intel Xeon)."]}